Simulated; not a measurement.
{"formula": "HfCoSb", "space_group": "F-43m", "property": "self-trapping of a carrier as a small polaron", "of": {"carrier": "hole"}, "method": {"name": "r²SCAN supercell at one k-point, searched from several distortions in PBEsol, with the carrier's self-interaction avoided by taking its energy from an orbital of the distorted, neutral cell and its forces from a run with a twentieth of it", "program": "VASP 6.6.1, with our DFT code for the permittivities", "known_error": "In 34 cases in oxides and halides, of which only three were free holes, it agreed with measurement on whether a carrier traps itself."}, "notes": ["The values leave out spin–orbit coupling.", "The remaining notes are on the crystal's structure and ground state.", "The gap in r²SCAN is typically 20 to 30% too narrow, by our tests."], "structure": {"cell": {"a": 6.028}, "sites": [["Hf", "4a", 0, 0, 0], ["Co", "4c", 0.25, 0.25, 0.25], ["Sb", "4b", 0.5, 0.5, 0.5]], "relaxed_in": "r²SCAN", "starting_structure": "a calculated one from the Open Quantum Materials Database"}, "values": {"trapping_energy_eV": 0.0}, "ground_state": {"method": "r²SCAN", "program": "our DFT code", "energy_above_hull_meV_per_atom": 0, "magnetic_order": "none"}, "notes_on_the_results": {"notes": ["The supercell has 48 atoms, and its images lie 10.4 Å apart. In that cell, at one mean-value k-point, away from Γ, VASP relaxed three starting distortions with PBEsol, in which none bound the hole, and then the likeliest of them with r²SCAN. In r²SCAN, at that k-point, the undistorted cell's highest filled orbital is 71% on Co, 22% on Hf and 6% on Sb, counting only what lies within spheres about the atoms.", "No self-trapped hole was found. From the likeliest starting structure it spread too far to count as localised in both functionals, even when the forces that it exerts on the atoms were artificially increased. So the trapping energy is given as 0. A large polaron, wider than the cell, isn't ruled out.", "A starting distortion around a single atom was calculated for Co, Hf and Sb. Co is kept low-spin, though a hole may really make it high-spin."]}, "run_times": {"this_property": ["Our DFT code, r²SCAN single point (3 atoms, 6×6×6 k-mesh): 4 s on 4 vCPUs (Intel Xeon).", "Our DFT code, r²SCAN DFPT Γ-point phonons, permittivity and Born charges with their ground state (3 atoms, 7×7×7 k-mesh, further k-points of its own for the field's response): 13 s on 4 vCPUs (AMD EPYC)."]}}